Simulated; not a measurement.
{"formula": "FeNiRh2", "space_group": "I-4m2", "property": "orbital make-up of the electronic states", "method": {"name": "r²SCAN, with Löwdin's projections of the states", "program": "our DFT code", "known_error": "In our tests on 61 crystals, our DFT code and VASP agreed within 0.05 eV on a centre and 1 point on a share nine times in ten, but another choice of orbitals often changes a share by 10 to 60% of itself, and typically moves a centre by 0.1 eV, or by 0.3 for an early metal's d and 0.7 for a metal's p."}, "notes": ["Our DFT code projects the states on free atoms' orbitals, made orthogonal by Löwdin's method, and our own script averages over energy, so counts and shares are approximate.", "A shell's centre is the mean energy of the middle 80% of its filled states, over all its element's atoms, and its marks are the means around their 10% and 90% points. Its count includes its share of the bonds, so a formally empty shell has one too.", "Energies are from the Fermi level, and states are counted down to −12 eV. A shell may have gaps between its marks, so its centre is a mean and needn't be a level. Weight in a distant band can pull a mark far out, and the centre too.", "Densities of states are of both spins, and are converged to about 5%, except beside narrow peaks and in dips. Those at the Fermi level are averaged over about 0.1 eV, so beside a steep edge they take in its tail.", "The rest of the states lies in shells that aren't named, such as most elements' outer s, or in no orbital, as between the atoms. Most metals' empty p shells aren't projected on, so their neighbours' counts and shares take in part of that weight.", "The remaining notes are on the crystal's structure and ground state.", "r²SCAN puts the magnetic metals Cr, Fe and Co too low in energy beside many of their compounds, so one that has been made can seem unstable, most of all where that element is among its competing phases.", "r²SCAN can give a metal moments that are too large, or that the real one lacks, and can choose the wrong order."], "caution": "The crystal's structure or ground state is in some doubt; see the notes after the results.", "values": {"filled_shells": {"Fe 3d": {"electrons_per_atom": 6.5, "centre_eV": -3.33, "lower_mark_eV": -5.2, "upper_mark_eV": -0.8}, "Ni 3d": {"electrons_per_atom": 8.7, "centre_eV": -1.97, "lower_mark_eV": -4.0, "upper_mark_eV": -0.6}, "Rh 4d": {"electrons_per_atom": 8.3, "centre_eV": -2.85, "lower_mark_eV": -5.1, "upper_mark_eV": -0.5}}, "states_at_the_fermi_level_per_eV_per_atom": 1.07, "mean_states_per_eV_per_atom_in_ranges_from_the_fermi_level": {"−1.5 to 0 eV": 1.61, "−0.3 to 0 eV": 1.34, "0 to 0.3 eV": 0.63, "0 to 1.5 eV": 0.79}, "shares_at_the_fermi_level_percent": {"Rh 4d": 63, "Ni 3d": 18, "Fe 3d": 13, "the rest": 7}, "states_at_the_fermi_level_per_eV_per_atom_of_its_element": {"Fe 3d": 0.55, "Ni 3d": 0.75, "Rh 4d": 1.34}}, "structure": {"cell": {"a": 3.697, "c": 7.481}, "sites": [["Fe", "2a", 0, 0, 0], ["Ni", "2c", 0, 0.5, 0.25], ["Rh", "2b", 0, 0, 0.5], ["Rh", "2d", 0, 0.5, 0.75]], "relaxed_in": "r²SCAN", "starting_structure": "a calculated one from the Alexandria database"}, "ground_state": {"method": "r²SCAN", "program": "our DFT code", "energy_above_hull_meV_per_atom": 58, "magnetic_order": "ferromagnetic"}, "notes_on_the_results": {"notes": ["Within 1.5 eV of the Fermi level the density of states, per eV and atom and averaged over about 0.1 eV, is highest (1.97) at −1.25 eV. Within 1.5 eV of the Fermi level it is lowest (0.46) at +0.30 eV.", "The remaining notes are on the crystal's structure and ground state.", "The ground state leaves out spin–orbit coupling, which is strong on Rh, and can change or remove the moments, and with them the order and any gap."]}, "run_times": {"this_property": ["Our DFT code, r²SCAN single point with density of states (4 atoms, 11×11×11 k-mesh, 20×20×20 k-mesh for the density of states, spin-polarised): 65 s on 16 vCPUs (Intel Xeon)."]}}